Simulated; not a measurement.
{"formula": "MgZn7O8", "space_group": "P3m1", "property": "point defect", "of": {"defect": "interstitial Zn"}, "method": {"name": "DD-RSH-CAM supercell at one k-point, with the atoms held where r²SCAN left them after a search in PBEsol, and corrected for its size", "program": "VASP 6.6.1, with our DFT code for the band gap and the permittivities, and pydefect 0.10.1 for the correction", "known_error": "This sort of defect wasn't checked systematically, but donors' levels deeper than 0.1 eV were 0.4 eV from measured ones on average, and anion vacancies' 0.2 eV."}, "notes": ["Charges from +2 to 0 were calculated, in a supercell of 96 atoms whose images lie 10.4 Å apart. There, at one mean-value k-point, away from Γ, VASP relaxed six defect structures with PBEsol, and then, with r²SCAN, the best at each charge that the defect held. A relaxation stops, often at its first step in the second functional, once it is predicted to gain under 4 meV more in the first or 8 meV in the second, and that gain is counted. One that runs out of steps may have up to 50 meV left. The size correction (after Kumagai and Oba) uses a static permittivity of 8.2 to 9.1 by axis.", "Only its likeliest places were calculated, so a lower one may have been missed.", "The remaining notes are on the crystal's structure and ground state.", "The gap of an oxide of Zn, Cd, In or tetravalent Sn in r²SCAN is often half the real one."], "caution": "Some of these results are doubtful; see the notes after them.", "values": {"stable_charges": null, "transition_levels": null}, "structure": {"cell": {"a": 6.478, "c": 5.199}, "sites": [["Mg", "1a", 0, 0, 0], ["Zn", "1b", "1/3", "2/3", 0.4987], ["Zn", "3d", 0.5007, 0.4993, 0.998], ["Zn", "3d", 0.8332, 0.1668, 0.5005], ["O", "1a", 0, 0, 0.3792], ["O", "1b", "1/3", "2/3", 0.8799], ["O", "3d", 0.5001, 0.4999, 0.3796], ["O", "3d", 0.8342, 0.1658, 0.8809]], "relaxed_in": "r²SCAN", "starting_structure": "a calculated one from the Materials Project"}, "ground_state": {"method": "r²SCAN", "program": "our DFT code", "energy_above_hull_meV_per_atom": 12, "magnetic_order": "none"}, "notes_on_the_results": {"notes": ["VASP then ran DD-RSH-CAM on two of the defect's structures and on the perfect cell, with the atoms held. Those are the states that were stable in r²SCAN or might become so, and the hybrid hasn't tested any other charge. The valence-band top is the perfect cell's highest level, moved by r²SCAN's step from its k-point to the true top, and the gap of 4.4 eV is DD-RSH-CAM's by our DFT code. DD-RSH-CAM's share of exact exchange falls from 100% at short range to 25% at long range, which is the inverse of the crystal's electronic permittivity, and is half way between at 0.3 Å.", "Its levels in DD-RSH-CAM aren't settled, since at a charge of +1 a carrier has a wide orbital, which in so small a cell gains up to 0.4 eV too much by exchange with itself.", "Counting from the valence-band top, the study from r²SCAN's energies, in HSE06's gap of 2.8 eV, has (+2/+1) shallow, about 0.18 eV from the conduction-band bottom by a hydrogen-like model; (+1/0) shallow, about 0.044 eV from the conduction-band bottom by a hydrogen-like model.", "These further numbers aren't settled. By DD-RSH-CAM's own states, at +2 and +1, (+2/+1) lies 0.50 eV below the conduction-band bottom. The energy of so spread an electron depends on the cell. At its one k-point, the perfect crystal's lowest empty level lies 0.68 eV above the conduction-band bottom, and the electron gains up to 0.42 eV by exchange with itself."]}, "run_times": {"this_property": ["Our DFT code, r²SCAN DFPT permittivity and Born charges with their ground state (16 atoms, 150 k-points, further k-points of its own for the field's response): 2.7 min on 4 vCPUs (Intel Xeon 6975P-C).", "Our DFT code, RPA@r²SCAN dielectric matrix at one q-point with its ground state (16 atoms, 9 k-points, 788 empty bands, 150 eV screening cutoff): 42 s on 16 vCPUs (AMD EPYC).", "Our DFT code, DD-RSH-CAM single point (16 atoms, 60 k-points): 36 s on 16 vCPUs (AMD EPYC).", "Our DFT code, r²SCAN single point (16 atoms, 60 k-points): 10 s on 4 vCPUs (Intel Xeon 6975P-C).", "Our DFT code, HSE06 single point (16 atoms, 60 k-points): 25 s on 16 vCPUs (AMD EPYC).", "Our DFT code, r²SCAN single point with band energies (16 atoms, 150 k-points, bands at 4 k-points): 10 s on 4 vCPUs (AMD EPYC).", "Our DFT code, r²SCAN DFPT Γ-point phonons, permittivity and Born charges with their ground state (16 atoms, 150 k-points, further k-points of its own for the field's response): 1.8 min on 16 vCPUs (Intel Xeon).", "pydefect, finite-size charge corrections, 7 runs: 1 to 4 s each on 4 vCPUs, summing to 18 s.", "Its runs, timed or not, include those on the perfect crystal, and the semilocal search for the defect's structures."]}}